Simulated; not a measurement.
{"formula": "HfTiAs2", "space_group": "P-6m2", "property": "plasma frequency and Fermi velocity", "method": {"name": "r²SCAN", "program": "The DFT code and BoltzTraP2 26.3.1", "known_error": "In our tests on 28 metals, its plasma frequencies missed the measured ones by 13% in the median and were mostly too high, most of all in the magnets Fe and FeSn, at 1.7 and 2.6 times the measured."}, "notes": ["BoltzTraP2 interpolated the bands from 325 irreducible k-points. The sums over the Fermi surface are at 300 K, without spin–orbit coupling. The plasma frequency is Drude's, unscreened. All electrons are taken to have one mean free path λ, which isn't calculated. Correlations that make electrons heavier are left out."], "structure": {"cell": {"a": 3.723, "c": 12.353}, "sites": [["Hf", "2g", 0, 0, 0.3621], ["Ti", "2h", "1/3", "2/3", 0.1278], ["As", "1a", 0, 0, 0], ["As", "1d", "1/3", "2/3", 0.5], ["As", "2i", "2/3", "1/3", 0.2374]], "relaxed_in": "r²SCAN", "starting_structure": "a calculated one from the Open Quantum Materials Database"}, "values": {"plasma_frequency_eV": 2.44, "rms_fermi_velocity_1e5_m_per_s": 3.22, "resistivity_times_mean_free_path_1e-16_ohm_m2": 28.7, "lowest_plasma_frequency_eV": 1.87, "highest_plasma_frequency_eV": 2.68, "resistivity_times_mean_free_path_along_best_axis_1e-16_ohm_m2": 25.0, "resistivity_times_mean_free_path_along_worst_axis_1e-16_ohm_m2": 40.7}, "ground_state": {"method": "r²SCAN", "program": "dft", "energy_above_hull_meV_per_atom": 3, "magnetic_order": "none"}, "notes_on_the_results": {"notes": ["The plasma frequency is 2.68 eV in the ab plane and 1.87 along c, with a root mean square of 2.44. On their own k-mesh, these sums have 0.41 states per eV and atom at the Fermi level.", "The resistivity times λ is 25.0 × 10⁻¹⁶ Ω m² in the ab plane and 40.7 along c, with a harmonic mean of 28.7."]}, "run_times": {"this_property": ["r²SCAN single point with band energies, 2 runs (8 atoms, 484 k-points): 27 s (bands at 60 k-points) and 38 s (bands at 144 k-points) on 4 vCPUs (AMD EPYC).", "r²SCAN single point with band energies, 3 runs (8 atoms, 484 k-points): from 16 s (bands at 325 k-points) to 22 s (bands at 320 k-points) on 16 vCPUs (AMD EPYC), summing to 58 s.", "BoltzTraP2, band interpolation and Boltzmann transport, 3 runs (8 atoms, 9 bands): from 4 s (60 irreducible k-points) to 4 s (325 irreducible k-points) on 4 vCPUs (Intel Xeon), summing to 12 s.", "Together these used 21 vCPU-minutes."]}}